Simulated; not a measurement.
{"formula": "LaIrIn2Te", "space_group": "P4/mmm", "property": "optical response and colour of a metal", "method": {"name": "r²SCAN+rVV10", "program": "dft", "known_error": "In our tests on 21 metals, its reflectance near 633 nm missed the measured one by 4 percentage points in the median, but by 19 to 28 in copper, TiN and AuAl₂, and in an earlier test by 38 in VN."}, "notes": ["The spectrum is that of independent particles, without local fields or spin–orbit coupling. The free electrons' damping isn't calculated, but taken as 0.1 eV. The transitions between bands are smeared by 0.1 eV, and their lifetimes, which would smooth peaks and dips, are left out.", "A reflectance is a flat surface's at normal incidence, and the colour is that of its mirror reflection in daylight. They and ε are means over polarisations. The film is free-standing and has that mean ε, and the sunlight is AM1.5G. The sphere is far smaller than the wavelength, and a value for a range is a mean over photon energy.", "r²SCAN+rVV10 misplaces the f levels of La, so the transitions from or to them are unreliable.", "The lowest plasmon is taken as the first energy at which ε₁ rises through zero with an ε₂ under 2, or under 5 if that zero is sharp. The strongest peak of energy loss can lie far higher. Over 8 eV ε₁ often grazes zero, so the plasmon can be many eV wide, and another zero could have counted. Its energy hasn't been tested against measurement."], "structure": {"cell": {"a": 5.135, "c": 5.441}, "sites": [["La", "1a", 0, 0, 0], ["Ir", "1b", 0, 0, 0.5], ["In", "2e", 0, 0.5, 0.5], ["Te", "1c", 0.5, 0.5, 0]], "relaxed_in": "r²SCAN+rVV10", "starting_structure": "a calculated one from the Alexandria database"}, "values": {"unscreened_plasma_energy_of_free_electrons_eV": 2.67, "least_unscreened_plasma_energy_over_polarisations_eV": 2.34, "polarisation_of_plasmon_and_onset": "across c", "lowest_plasmon_eV": 10.81, "interband_onset_eV": null, "reflectance_percent": {"450 nm": 41, "550 nm": 41, "633 nm": 39, "650 nm": 38}, "permittivity_at_633_nm": {"ε1": 15, "ε2": 9.6}, "interband_ε2": {"0.5 eV": 3.0, "0.75 eV": 2.5, "1 eV": 2.2, "1.25 eV": 3.4, "1.5 eV": 5.7, "2 eV": 9.9, "3 eV": 16, "5 eV": 9.1}, "colour_CIELAB": {"L*": 70, "a*": -1, "b*": -2, "C*": 2}, "sunlight_absorbed_by_an_opaque_piece_percent": 62, "daylight_through_a_10_nm_film_percent": 32, "width_of_hyperbolic_range_eV": 0.0, "absorption_of_a_small_sphere_in_water_um2_per_um3": {"400 to 700 nm": 7.5, "700 to 1350 nm": 2.5}, "mean_interband_ε2_from_800_to_2500_nm": 3.2}, "ground_state": {"method": "r²SCAN+rVV10", "program": "dft", "energy_above_hull_meV_per_atom": 95, "magnetic_order": "none"}, "notes_on_the_results": {"notes": ["The free electrons' plasma energy is 2.67 eV (2.8 across c and 2.3 along c). The plasmon is given for light polarised across c, where the crystal conducts best. That polarisation's ε₁ first rises through zero at 0.76 eV, but with an ε₂ of 3.2 that is too damped to count as a plasmon. With such a loss a zero counts only if its width is under a fifth of its energy, and this one's width is 0.17 eV, which depends on the assumed damping. The lowest zero that is sharp, or has little loss, is the plasmon at 10.81 eV.", "Up to 8 eV, the mean ε₂ of the transitions between bands has a local peak of 18 at 3.3 eV. For light polarised across c, the ε₂ of the transitions between bands is already over 1 at 0.3 eV, the lowest energy that is looked at, so no onset is given. A clear window, in which it stays under 1 just above the plasmon, is looked for only where the plasmon lies under 5 eV.", "At 633 nm, by axis, ε is 12 + 6.7i across c and 20 + 15i along c. Depending on the polarisation, it reflects 35% across c and 47% along c, a contrast of 12 points.", "Between 0.5 and 5 eV, a small sphere of it in water absorbs with its most prominent peak at 0.69 eV, where its cross-section for each volume is 14 μm² per μm³ and ε is −3.0 + 3.8i for the polarisation that absorbs most. By 5 eV that cross-section has risen further, to 60. The sphere's plasmon needs ε₁ near −3.5 and a small ε₂.", "From 3.85 eV to 4.34 eV, ε₁ is negative for one polarisation and positive for another, and that is the widest of several such stretches. But to count as hyperbolic it has to be larger in size than ε₂ in both, and no such range is 0.05 eV wide. Within that stretch it comes nearest at 4.11 eV, where ε is 2.3 + 15i across c and −2.5 + 16i along c."]}, "run_times": {"this_property": ["r²SCAN+rVV10 single point with independent-particle optics (5 atoms, 392 k-points, 196-point k-mesh for the optics, 94 bands, k·p interpolation between the k-points): 46 s on 4 vCPUs (AMD EPYC)."]}}